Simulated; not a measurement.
{"formula": "NaBeAs", "space_group": "P6_3/mmc", "property": "band gap", "method": {"name": "HSE06, without phonons or spin–orbit coupling, but for the values that name the coupling", "program": "our DFT code", "known_error": "In our tests on 150 semiconductors to which it gave 1 to 4 eV, HSE06 missed the measured gap by 0.3 eV on average, and was up to about 1 eV too narrow in ionic ones."}, "notes": ["HSE06's band edges were sought on its k-mesh, at points where the ground state's bands lie at or near their edges, and where its own levels pointed to a narrower gap. So a place that symmetry doesn't fix is usually taken from those bands, and is only rough.", "In our tests on 16 gaps under 4 eV, HSE06 with the coupling was 0.2 eV narrower than measured on average, and it can be 1 eV narrower in an ionic crystal.", "Coordinates of k are in the reciprocal axes of the conventional cell."], "structure": {"cell": {"a": 3.814, "c": 8.888}, "sites": [["Na", "2a", 0, 0, 0], ["Be", "2c", "1/3", "2/3", 0.25], ["As", "2d", "1/3", "2/3", 0.75]], "relaxed_in": "r²SCAN", "starting_structure": "a measured one from the Crystallography Open Database"}, "values": {"band_gap_eV": 1.98, "gap_type": "indirect", "valence_top_at": "Γ", "conduction_bottom_at": "near k = (0.5, 0, 0.23)", "least_direct_gap_eV": 2.17, "least_direct_gap_at": "Γ", "band_gap_with_spin_orbit_eV": 1.89}, "ground_state": {"method": "r²SCAN", "program": "our DFT code", "energy_above_hull_meV_per_atom": 0, "band_gap_eV": 1.66, "magnetic_order": "none"}, "notes_on_the_results": {"notes": ["The gap with spin–orbit coupling is HSE06's, less the 0.09 eV that the coupling takes from the gap in r²SCAN on this structure.", "The remaining notes are on the crystal's structure and ground state.", "An estimate puts this formula's other structure higher. It rests on a stored DFT result in VASP's r²SCAN, shifted by a fit to the scale of our DFT code's r²SCAN. Only the shift depends on a structure that a learned potential relaxed."]}, "run_times": {"this_property": ["Our DFT code, HSE06 single point with band energies (6 atoms, 108 k-points, bands at 8 k-points): 13 s on 16 vCPUs (AMD EPYC).", "Our DFT code, r²SCAN+SOC single point with band energies (6 atoms, 108 k-points, with a search for the band edges over many further k-points): 5 s on 16 vCPUs (AMD EPYC).", "Together these used 4.8 vCPU-minutes.", "Of these, the runs added for a study of the band edges with spin–orbit coupling (methods run: r²SCAN+SOC) used 80 vCPU-seconds.", "A calculation may also rest on runs that weren't added for it."]}}